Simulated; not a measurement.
{"formula": "Sc3PtGa2Al3", "space_group": "P-62m", "property": "optical response and colour of a metal", "method": {"name": "r²SCAN", "program": "dft", "known_error": "In our tests on 21 metals, its reflectance near 633 nm missed the measured one by 4 percentage points in the median, but by 19 to 28 in copper, TiN and AuAl₂, and in an earlier test by 38 in VN."}, "notes": ["The spectrum is that of independent particles, without local fields or spin–orbit coupling. The free electrons' damping isn't calculated, but taken as 0.1 eV. The transitions between bands are smeared by 0.1 eV, and their lifetimes, which would smooth peaks and dips, are left out.", "A reflectance is a flat surface's at normal incidence, and the colour is that of its mirror reflection in daylight. They and ε are means over polarisations. The film is free-standing and has that mean ε, and the sunlight is AM1.5G. The sphere is far smaller than the wavelength, and a value for a range is a mean over photon energy.", "The lowest plasmon is taken as the first energy at which ε₁ rises through zero with an ε₂ under 2, or under 5 if that zero is sharp. The strongest peak of energy loss can lie far higher. Over 8 eV ε₁ often grazes zero, so the plasmon can be many eV wide, and another zero could have counted. Its energy hasn't been tested against measurement."], "structure": {"cell": {"a": 6.674, "c": 4.113}, "sites": [["Sc", "3f", 0.4218, 0, 0], ["Pt", "1a", 0, 0, 0], ["Ga", "2d", "1/3", "2/3", 0.5], ["Al", "3g", 0.7599, 0, 0.5]], "relaxed_in": "r²SCAN", "starting_structure": "a guess, made by putting other elements into another crystal's structure, and relaxing or resizing it with learned potentials"}, "values": {"unscreened_plasma_energy_of_free_electrons_eV": 2.42, "least_unscreened_plasma_energy_over_polarisations_eV": 2.14, "polarisation_of_plasmon_and_onset": "along c", "lowest_plasmon_eV": 15.51, "interband_onset_eV": null, "reflectance_percent": {"450 nm": 48, "550 nm": 55, "633 nm": 54, "650 nm": 53}, "permittivity_at_633_nm": {"ε1": 7.2, "ε2": 26}, "interband_ε2": {"0.5 eV": 21, "0.75 eV": 40, "1 eV": 27, "1.25 eV": 25, "1.5 eV": 23, "2 eV": 26, "3 eV": 15, "5 eV": 10}, "colour_CIELAB": {"L*": 79, "a*": -3, "b*": 6, "C*": 6}, "sunlight_absorbed_by_an_opaque_piece_percent": 47, "daylight_through_a_10_nm_film_percent": 20, "width_of_hyperbolic_range_eV": 0.0, "absorption_of_a_small_sphere_in_water_um2_per_um3": {"400 to 700 nm": 13, "700 to 1350 nm": 4.5}, "mean_interband_ε2_from_800_to_2500_nm": 28}, "ground_state": {"method": "r²SCAN", "program": "dft", "energy_above_hull_meV_per_atom": 0, "magnetic_order": "none"}, "notes_on_the_results": {"notes": ["The free electrons' plasma energy is 2.42 eV (2.1 across c and 2.9 along c). The plasmon is given for light polarised along c, where the crystal conducts best. That polarisation's ε₁ first rises through zero at 0.47 eV, but with an ε₂ of 18 that is too damped to count as a plasmon. The lowest zero that is sharp, or has little loss, is the plasmon at 15.51 eV.", "Up to 8 eV, the mean ε₂ of the transitions between bands has a local peak of 40 at 0.8 eV. For light polarised along c, the ε₂ of the transitions between bands is already over 1 at 0.3 eV, the lowest energy that is looked at, so no onset is given. A clear window, in which it stays under 1 just above the plasmon, is looked for only where the plasmon lies under 5 eV.", "At 633 nm, by axis, ε is 4.8 + 30i across c and 12 + 17i along c. Depending on the polarisation, it reflects 58% across c and 46% along c, a contrast of 12 points.", "The absorption of a small sphere of it in water has no strong, clear peak between 0.5 and 5 eV, but rises to 49 μm² per μm³ by 5 eV. The sphere's plasmon needs ε₁ near −3.5 and a small ε₂.", "From 2.10 eV to 4.08 eV, ε₁ is negative for one polarisation and positive for another, and that is the widest of several such stretches. But to count as hyperbolic it has to be larger in size than ε₂ in both, and no such range is 0.05 eV wide. Within that stretch it comes nearest at 3.64 eV, where ε is −2.6 + 11i across c and 6.7 + 14i along c."]}, "run_times": {"this_property": ["r²SCAN single point with independent-particle optics (9 atoms, 539 k-points, 112 bands, k·p interpolation between the k-points): 62 s on 4 vCPUs (AMD EPYC)."]}}